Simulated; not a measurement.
{"formula": "Te2SeO7", "space_group": "Pmn2_1", "property": "piezoelectric response", "method": {"name": "r²SCAN+rVV10, from the Berry phases and stresses of strained cells, the Born charges and the vibrations at Γ, at 0 K, with the response to a field in r²SCAN", "program": "dft", "known_error": "In our tests of r²SCAN on three crystals like wurtzite, d₃₃ was 2 to 20% from the measured one, and a soft crystal's coefficients, or those whose electrons' and atoms' parts largely cancel, can be much further off."}, "notes": ["The coefficients are the independent ones of one domain, in Voigt's notation, with x along a and y in the plane of a and b. e is for a held strain, and d for a free crystal.", "The values leave out spin–orbit coupling.", "The remaining notes are on the crystal's structure and ground state.", "The gap in r²SCAN+rVV10 is typically 20 to 30% too narrow, by our tests."], "values": {"largest_longitudinal_e_C_per_m2": 0.71, "largest_longitudinal_d_pC_per_N": 10.3, "largest_shear_d_pC_per_N": 13.1, "size_of_hydrostatic_d_pC_per_N": 18.7, "largest_longitudinal_g_mV_m_per_N": 71.9, "largest_thickness_coupling_k2_percent": 6.3, "largest_shear_thickness_coupling_k2_percent": 2.8, "largest_clamped_film_e31f_C_per_m2": 0.41, "largest_harvesting_figure_GPa": 1.3, "e_C_per_m2": {"e15": 0.3, "e24": 0.04, "e31": 0.67, "e32": 0.58, "e33": 0.67}, "d_pC_per_N": {"d15": 13.1, "d24": 1.2, "d31": 5.5, "d32": 3.5, "d33": 9.7}, "elastic_constants_GPa": {"C11": 62.0, "C12": 36.1, "C13": 20.7, "C22": 53.7, "C23": 19.9, "C33": 50.2, "C44": 31.5, "C55": 22.6, "C66": 24.5}}, "structure": {"cell": {"a": 8.577, "b": 7.371, "c": 4.768}, "sites": [["Te", "4b", 0.2062, 0.1709, 0], ["Se", "2a", 0, 0.4595, 0.4315], ["O", "2a", 0, 0.103, 0.1293], ["O", "2a", 0, 0.3027, 0.6792], ["O", "2a", 0, 0.6649, 0.5561], ["O", "4b", 0.1588, 0.431, 0.2363], ["O", "4b", 0.2147, 0.9165, 0.8469]], "relaxed_in": "r²SCAN+rVV10", "starting_structure": "a calculated one from the Open Quantum Materials Database"}, "ground_state": {"method": "r²SCAN+rVV10", "program": "dft", "energy_above_hull_meV_per_atom": 37, "magnetic_order": "none"}, "notes_on_the_results": {"notes": ["The longitudinal e is largest in size along (x, y, z) = (0.54, 0.00, 0.84), at +0.71 C/m². Of that, −0.27 comes from the electrons with the atoms held, and +0.98 from the atoms' shifts.", "A plate's most nearly longitudinal thickness vibration has a coupling k² of up to 6.3%, with the plate's normal along (x, y, z) = (0.33, 0.00, 0.94). Along it, the static permittivity with the cell held is 15.2, and the stiffness against stretching is 53 GPa. A shear thickness vibration's k² is up to 2.8%, with the normal along a. Its motion is along (x, y, z) = (0.00, 0.00, 1.00), with an e of 0.30 C/m² in size and a stiffness at zero field of 22.6 GPa. The static permittivity along that normal is 15.0.", "In a film that its substrate holds in the plane, the transverse coefficient e₃₁,f, which is the charge on its faces for a stretch in the plane, is up to 0.41 C/m² in size, with the film's normal along (x, y, z) = (0.00, 0.60, 0.80). With that normal, e₃₁,f is +0.41 C/m² for a stretch along (x, y, z) = (0.00, 0.80, −0.60), against +0.34 for one across that. Of the +0.41, +0.20 comes from the electrons with the atoms held, and +0.21 from the atoms' shifts, which follow the vibration at 295 cm⁻¹ (87% O, by kinetic energy). The harvesting figure e₃₁,f²/ε is up to 1.3 GPa, with the normal along (x, y, z) = (0.00, 0.63, 0.78), where the film's relative permittivity is 14.5.", "In size, the largest longitudinal d is 10.3 pC/N, along (x, y, z) = (0.55, 0.00, 0.84). The largest voltage coefficient g of a plate with electrodes on its faces, which is d over the free crystal's permittivity, both along its normal, is 71.9 mV m/N, along (x, y, z) = (0.59, 0.00, 0.81). The largest shear coefficient of any cut is 13.1 pC/N in size, with the field along a, and the shear in a plane that contains the field. The hydrostatic coefficient, which is the polarisation that an equal pressure on all sides gives, is 18.7 pC/N in size. For a field along the polar axis, in whichever sense gives the larger result, the least of the three principal strain coefficients is 3.5 pC/N, so the crystal swells in every direction."]}, "run_times": {"this_property": ["r²SCAN+rVV10 finite-difference Γ-point phonons with their ground state (20 atoms, 45 k-points): 2.5 min on 16 vCPUs (AMD EPYC).", "r²SCAN DFPT permittivity and Born charges with their ground state (20 atoms, 45 k-points, further k-points of its own for the field's response): 19 s on 16 vCPUs (AMD EPYC).", "r²SCAN+rVV10 single point with Berry-phase polarisation (20 atoms, 72 k-points): 95 s on 4 vCPUs (AMD EPYC).", "r²SCAN+rVV10 single point with Berry-phase polarisation, 6 runs (20 atoms, 72 k-points): 43 to 63 s each on 16 vCPUs (AMD EPYC), summing to 5.0 min.", "Together these used 2.2 vCPU-hours."]}}